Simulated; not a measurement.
{"step": "the O vacancy + H₂ → 2 H on its cations", "site": "a vacancy of O", "place": "6.0 Å into the amorphous Al₂O₃ from interface 1, SnO(001) under amorphous Al₂O₃", "stack": "amorphous Al₂O₃ on SnO(001)", "series": ["the reactions of one O vacancy (at O198, a vacancy of O) in a stack of amorphous Al₂O₃ on SnO(001), by the reagent", "the step the O vacancy + H₂ → 2 H on its cations, at the O vacancy of amorphous Al₂O₃ in a stack of amorphous Al₂O₃ on SnO(001), by its depth at interface 1, SnO(001) under amorphous Al₂O₃"], "model": "The clean cell has 221 atoms and is 10.7 × 10.7 Å in the plane. It repeats 15 Å of SnO and 13 Å of amorphous Al₂O₃, with no vacuum. The periodic stack has 15 Å of SnO(001), at its own lattice, and 13 Å of amorphous Al₂O₃, with two abrupt interfaces and no hydrogen. The glass was melted and quenched between the crystal's faces, with springs to keep the crystal whole, on the learned potential NEP89, and then annealed on the learned potential PET-MAD, while a restraint kept the layers from polarising along the normal. This one was chosen from 8 that r²SCAN+rVV10 relaxed, by their energies, gaps, built-in fields and odd coordinations. r²SCAN+rVV10 aged it by keeping whichever of 350 local disturbances lowered it, and relaxed its atoms and its period. Every Sn keeps its four O neighbours, and the outer ones' lone pairs face the glass. Three of those bond to Al, at 2.65 to 2.96 Å, and no other bond crosses. The disorder of so small a cell leaves a built-in field of about 0.2 V/nm in the SnO, in r²SCAN+rVV10. It is one model of many possible local structures.", "method": "Plane-wave PAW DFT in our DFT code, with waves that fade out about a cutoff of 510 eV and end at 561, the one k-point (¼, ¼, ¼) and 0.01 eV of Gaussian smearing. A model of springs sketched routes for this step, with its possible partners and the sides from which they meet. A learned potential followed those, and proposed 2 routes. The meta-GGA r²SCAN took a single point at each one's top, and relaxed the ends of each, with all atoms free in a fixed lattice. It ran a climbing-image nudged elastic band of five inner images on 2 of them, and the one with about the lowest top is given, with a preference for the named bonds and for low ends. The screened hybrid HSE06 then relaxed that route's ends and band again. The values in the double range-separated hybrid HISS are single points on HSE06's structures. The values in the GGA RPBE are single points on r²SCAN's structures. In this stack r²SCAN has rVV10 and HSE06 has D3(BJ), and the others have no dispersion. The periodic images of each stage's fitted dipole are removed by this study's own model of layered dielectrics. Every functional's start, top and end were solved with a search for lower electronic states. This is one step at one site of one model, and another mechanism can be lower. The energies have no vibrations, tunnelling or temperature.", "known_errors": "Against 10 measured activation energies of H₂'s reaction with dangling bonds and of the H's loss, with zero-point terms, HSE06 was 0.35 eV off on average (16% of their size). That missed our marks, but beat predicting no change between like cases. The others' mean misses were: HISS 0.36 eV (17%), r²SCAN 0.39 eV (18%). At the Si and Ge of a channel, its barriers counted from H₂ in the gas were on average 0.33 eV too low (21%), and its energies to free an H atom 0.48 eV too high (18%). Some of the measured barriers count from H₂ dissolved in the oxide, which could move that first error by 0.1 eV (6%) either way. Those are all in Si, SiGe, SiC or SiO₂, and no other material's, passivant's or step's energy was checked. In 162 cases drawn at random, a wider search from another seed found a top over 0.1 eV lower in r²SCAN for 11, by up to 1.05 eV (65% of its barrier). In 124 cases, VASP's r²SCAN barrier on the same structures differed by 0.01 eV on average (0.9%). A site alone was relaxed once from the clean stack's structure, with no search for lower forms. ", "conventions": "The reaction energy is the end's less the start's. Each is this route's own local minimum, with the reactants or the products side by side, and their lowest form can lie well under it. Atoms keep their numbers in the clean stack, but for added ones and the site's own H, which follow those, and z runs across the layers. Each near atom is given in one periodic image, so a bond may cross the cell's edge. An IAO charge is an atom's charge in our DFT code's intrinsic atomic orbitals.", "bonds_in_HSE06": {"broken": ["H222–H223"], "formed": ["Al110–H222", "Al122–H222", "Al122–H223", "Al126–H223"]}, "barrier_eV": {"HSE06": 0.48, "HISS": 0.47, "r²SCAN": 0.52, "RPBE": 0.55}, "reverse_barrier_eV": {"HSE06": 2.01, "HISS": 2.19, "r²SCAN": 2.04, "RPBE": 1.82}, "reaction_energy_eV": {"HSE06": -1.52, "HISS": -1.72, "r²SCAN": -1.52, "RPBE": -1.28}, "eV over the neutral site alone and H₂ in the gas": {"start": {"HSE06": 0.12, "HISS": 0.32, "r²SCAN": 0.17, "RPBE": 0.58}, "end": {"HSE06": -1.4, "HISS": -1.4, "r²SCAN": -1.35}}, "agreement_of_the_functionals": {"spread_of_the_barrier": "0.08 eV, or 17% of HSE06's barrier", "all_give_the_reaction_energy_one_sign": true}, "paths": {"HSE06": {"distance_along_it_angstrom": [0.0, 1.2, 2.44, 3.62, 4.9, 6.15, 7.23], "uncorrected_energy_eV": [0.0, 0.07, 0.28, 0.48, -0.67, -1.26, -1.52], "lengths_angstrom": {"Al110–H222": [4.45, 3.86, 3.06, 2.15, 1.6, 1.63, 1.68], "Al122–H222": [3.5, 3.42, 3.33, 3.11, 2.93, 2.37, 1.82], "Al122–H223": [2.85, 2.77, 2.62, 2.44, 1.82, 1.7, 1.74], "Al126–H223": [2.45, 2.51, 2.49, 2.37, 1.69, 1.66, 1.69], "H222–H223": [0.75, 0.75, 0.76, 0.78, 1.68, 2.03, 2.04]}}, "r²SCAN": {"distance_along_it_angstrom": [0.0, 0.89, 2.53, 3.67, 4.81, 6.03, 7.04], "uncorrected_energy_eV": [0.0, 0.04, 0.32, 0.52, -0.51, -1.27, -1.52], "lengths_angstrom": {"Al110–H222": [4.47, 4.04, 3.01, 2.1, 1.61, 1.63, 1.68], "Al122–H222": [3.51, 3.48, 3.31, 3.1, 2.91, 2.42, 1.83], "Al122–H223": [2.86, 2.78, 2.6, 2.41, 1.83, 1.69, 1.73], "Al126–H223": [2.46, 2.49, 2.47, 2.36, 1.74, 1.67, 1.69], "H222–H223": [0.75, 0.75, 0.76, 0.8, 1.59, 2.05, 2.05]}}}, "hydrogen's_vibrations_in_r²SCAN": {"moving_atoms_with_all_others_held": ["H222", "H223"], "harmonic_modes_per_cm": {"start": [228, 392, 457, 465, 608, 4240], "top": ["151i", 480, 773, 847, 1052, 3409], "end": [750, 973, 999, 1259, 1603, 1853], "H₂ in the gas": [4437]}, "zero_point_energy_to_add_eV": {"barrier": {"H": 0.011, "D": 0.008}, "top_over_H₂_in_the_gas": {"H": 0.13, "D": 0.09}, "reverse_barrier": {"H": -0.054, "D": -0.038}, "reaction_energy": {"H": 0.065, "D": 0.046}}}, "rates": {"about": "Estimates as (kT/h) exp(−barrier/kT), with any zero-point term above, and with no entropy or tunnelling. They are for atoms that already lie as at that end, so the supply of a reactant isn't in them. A barrier under 0.15 eV has none, nor has a path with no top between its ends, or an end that is held or that lies over a dip. The isotope ratio is from the harmonic partition functions of the modes above. An error of 0.1 eV is a factor of 18 at 125 °C, and of 6 at 400 °C.", "forward at 125 °C": {"log10_per_second": {"HSE06": 6.7, "HISS": 6.8, "r²SCAN": 6.2, "RPBE": 5.8}, "spread_in_decades": 1.0, "rate_over_that_with_D_for_every_moving_H": 1.5}, "forward at 400 °C": {"log10_per_second": {"HSE06": 9.5, "HISS": 9.5, "r²SCAN": 9.2, "RPBE": 8.9}, "spread_in_decades": 0.6, "rate_over_that_with_D_for_every_moving_H": 1.6}, "reverse at 125 °C": {"log10_per_second": {"HSE06": -11.8, "HISS": -14.1, "r²SCAN": -12.2, "RPBE": -9.4}, "spread_in_decades": 4.7, "rate_over_that_with_D_for_every_moving_H": 1.4}, "reverse at 400 °C": {"log10_per_second": {"HSE06": -1.5, "HISS": -2.8, "r²SCAN": -1.7, "RPBE": -0.1}, "spread_in_decades": 2.7, "rate_over_that_with_D_for_every_moving_H": 1.3}}, "electrons_in_HSE06": {"gap of SnO, eV": 0.24, "start": {"iao_charges": {"H222": 0.03, "H223": 0.01, "Al122": 0.89, "Al126": 0.98, "Al110": 1.3}, "localised orbitals over the valence edge of SnO": [{"eV": -0.57, "spin": "both", "filling": 1.0, "largest_shares": {"Al122": 0.28, "Al126": 0.23, "H223": 0.07, "O152": 0.06}}]}, "top": {"iao_charges": {"H222": -0.04, "H223": 0.06, "Al122": 0.92, "Al126": 0.93, "Al110": 1.34}, "localised orbitals over the valence edge of SnO": [{"eV": -0.36, "spin": "both", "filling": 1.0, "largest_shares": {"Al126": 0.25, "Al122": 0.22, "H223": 0.13, "H222": 0.07}}]}, "end": {"iao_charges": {"H222": -0.26, "H223": -0.28, "Al122": 1.14, "Al126": 1.29, "Al110": 1.24}, "localised orbitals over the valence edge of SnO": [{"eV": -2.69, "spin": "both", "filling": 1.0, "largest_shares": {"H222": 0.22, "O200": 0.18, "H223": 0.15, "O220": 0.05}}]}}, "ends_in_HSE06": {"start": [{"atom": "H222", "bonds_angstrom": {"H223": 0.749}}, {"atom": "H223", "bonds_angstrom": {"H222": 0.749}}, {"atom": "Al122", "bonds_angstrom": {"O185": 1.796, "O157": 1.864, "O167": 1.908, "O152": 2.024}, "bond_angles_degrees": [74.3, 90.2, 90.8, 92.6, 98.6, 164.5]}, {"atom": "Al126", "bonds_angstrom": {"O221": 1.853, "O220": 1.864, "O155": 1.907, "O161": 2.152}, "bond_angles_degrees": [72.8, 75.0, 94.3, 102.1, 105.6, 165.0]}, {"atom": "Al110", "bonds_angstrom": {"O192": 1.783, "O186": 1.792, "O152": 1.847, "O213": 1.867}, "bond_angles_degrees": [83.3, 94.3, 101.1, 114.6, 118.5, 126.2]}], "end": [{"atom": "H222", "bonds_angstrom": {"Al110": 1.677, "Al122": 1.817}, "bond_angles_degrees": [105.8]}, {"atom": "H223", "bonds_angstrom": {"Al126": 1.689, "Al122": 1.74}, "bond_angles_degrees": [140.6]}, {"atom": "Al122", "bonds_angstrom": {"H223": 1.74, "O185": 1.779, "H222": 1.817, "O157": 1.835, "O152": 1.91, "O167": 1.948}}, {"atom": "Al126", "bonds_angstrom": {"H223": 1.689, "O220": 1.808, "O221": 1.814, "O155": 1.826, "O161": 2.12}}, {"atom": "Al110", "bonds_angstrom": {"H222": 1.677, "O192": 1.796, "O186": 1.831, "O213": 1.914, "O152": 1.935}}]}, "near_atoms_in_HSE06_angstrom": {"start": {"H223": [-0.4, -0.64, 1.5], "H222": [-0.15, 2.01], "Al110": [-0.21, 1.56, -1.53], "Al126": [-0.54, -2.1, -0.45], "O161": [1.43, -1.46, -1.04], "Al122": [-2.45, 0.09, -0.33], "O192": [0.26, 2.4, -0.03], "O152": [-2.01, 1.32, -1.88], "O180": [2.42, -0.96, 1.41], "O186": [0.89, -2.64], "O214": [-0.88, 1.88, 2.25], "O151": [2.79, 1.23, -0.74], "O155": [0.72, -3.18, 0.49], "Al127": [2.36, -2.35, 0.24], "O185": [-2.95, -0.58, 1.26], "O157": [-2.91, 1.8, 0.23], "O221": [-0.38, -2.6, -2.23], "O220": [-2.02, -3.09, 0.1], "Al135": [1.39, -2.84, -2.43], "O213": [-0.16, 3.28, -2.25], "Al128": [2.38, -1.37, 3.12], "O201": [-1.51, -0.25, -3.91], "Al114": [0.06, 0.5, -4.21], "Al138": [-1.46, -1.93, -3.44], "Al108": [0.19, 4.05, -0.74], "O153": [0.89, -2.11, 3.68], "O167": [-4.1, -0.39, -1.15], "O207": [-1.35, 0.05, 4.18], "Al120": [-3.39, 2.66, -1.33], "O172": [-2.7, -2.18, 3.01], "O188": [-3.07, -2.18, -2.96], "Al125": [0.28, -4.85, 1.1], "Al115": [-0.22, -1.26, 4.85]}, "top, those over 0.1 Å from the start": {"H223": [0.0, 0.0, 0.0], "H222": [0.63, 0.44, 0.11], "Al110": [-0.01, 1.65, -1.54], "Al126": [-2.22, -0.44], "O192": [0.29, 2.56, -0.04], "O152": [-1.74, 1.16, -1.8], "O186": [1.0, 0.7, -2.66], "O220": [-2.13, -3.18, 0.14], "O213": [-0.07, 3.33, -2.29], "Al108": [0.16, 4.15, -0.78], "O153": [0.81, -2.07, 3.63], "Al120": [-3.46, 2.69, -1.24]}, "end, those over 0.1 Å from the start": {"H223": [-1.51, -1.15, -1.0], "H222": [-0.65, 0.49, -0.13], "Al110": [-0.23, 1.55, -1.36], "Al126": [-0.52, -2.43, -0.52], "O161": [1.33, -1.55, -1.05], "O192": [0.41, 2.55, -0.02], "O186": [0.83, 0.67, -2.56], "O185": [-2.7, -0.63, 1.23], "O221": [-0.37, -2.85, -2.27], "O220": [-2.01, -3.22, 0.14], "Al135": [1.41, -2.93, -2.49], "O213": [-0.26, 3.25, -2.23], "O201": [-1.52, -0.33, -3.83]}}, "other_routes_in_r²SCAN": ["Its top lies 0.04 eV over the given one's."], "run_times": ["r²SCAN relaxation in our DFT code (221 atoms): 80 s on 16 vCPUs (AMD EPYC).", "r²SCAN single point with a search for lower states in our DFT code (221 atoms): 106 s on 16 vCPUs (AMD EPYC).", "sketches of the reaction's routes from a model of springs: 3 s on 2 vCPUs (Intel Xeon).", "searches for saddles and their ends with a learned potential, and not DFT (222 atoms): 35 s on one shared H100.", "r²SCAN single point in our DFT code, 2 runs (222 atoms): 38 to 57 s each on 16 vCPUs (AMD EPYC, Intel Xeon).", "r²SCAN relaxation of a reaction's end in our DFT code, 4 runs (222 atoms): 90 to 159 s each on 16 vCPUs (Intel Xeon).", "r²SCAN elastic band in our DFT code, 2 runs (222 atoms): 1,591 to 3,168 s each on 16 vCPUs (Intel Xeon).", "r²SCAN single point with a search for lower states in our DFT code, 4 runs (220 to 222 atoms): 12 to 16 s each on one H100.", "r²SCAN relaxation of a reaction's end in our DFT code (220 atoms): 11 s on one H100.", "HSE06 relaxation in our DFT code (221 atoms): 338 s on 16 vCPUs (AMD EPYC).", "HSE06 single point with a search for lower states in our DFT code (221 atoms): 36 s on one H200.", "HSE06 relaxation of a reaction's end in our DFT code, 3 runs (220 to 222 atoms): 17 to 18 s each on one H100.", "HSE06 elastic band in our DFT code (222 atoms): 125 s on one H100.", "HSE06 single point with a search for lower states in our DFT code, 4 runs (220 to 222 atoms): 35 to 37 s each on one H100.", "HISS single point with a search for lower states in our DFT code, 4 runs (220 to 222 atoms): 50 to 52 s each on one H100.", "HISS single point with a search for lower states in our DFT code (221 atoms): 60 s on one H200.", "RPBE single point with a search for lower states in our DFT code, 4 runs (220 to 222 atoms): 10 s each on one H100.", "RPBE single point with a search for lower states in our DFT code (221 atoms): 91 s on 16 vCPUs (AMD EPYC).", "r²SCAN displacements of hydrogen in our DFT code, 3 runs (222 atoms): 468 to 487 s each on 16 vCPUs (AMD EPYC 9755)."]}